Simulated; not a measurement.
{"property": "formation energy and charge levels of a defect in a 2D semiconductor or insulator", "host": "monolayer ZrNCl (β)", "formula": "ZrNCl", "defect": "Re on a site of Zr", "symbol": "Re_Zr", "series": ["Atoms on a site of Zr, in monolayer ZrNCl, with what is put in changing", "Monolayers with Re on the site of a cation, with the host changing"], "method": "Plane-wave PAW DFT in our DFT code, on a free-standing monolayer that repeats only in its plane, with no symmetry and no vibrations. r²SCAN+rVV10 made 84 rough relaxations in a cell of 72 sites at one k-point, from different sites, remade bonds, random moves and net spins, and from the lowest neutral shapes among 120 relaxations in the learned potential PET-MAD and in another. r²SCAN+rVV10 relaxed the lowest few at each charge in the main cell of 162 sites at Γ, and HSE06, which has no dispersion here, relaxed the lowest few of those, and each charge's shape at the next. r²SCAN+rVV10 also tried HSE06's lowest. rev-vdW-DF2 relaxed only r²SCAN+rVV10's lowest, or failing that HSE06's. Each of these three functionals has its own lattice, which is held. Forces were brought under 0.025 eV/Å. The charges from −2 to +2 were tried. The screened hybrid is a single point on HSE06's structure. It is r²SCAN with a share of exact exchange that follows the sheet's calculated screening, from 16% at short range to 100% at long range. Spin–orbit coupling is only in the values that name it, which are single points with any moment along the normal. Each listed charge's lowest state in the main cell was tested by our DFT code's search for lower electronic states. A charged cell is corrected to a lone defect by our own form of the dielectric-slab correction (after Komsa and others, Phys. Rev. X 4, 031044), with r²SCAN+rVV10's static polarisabilities and the far atoms' potentials.", "lab_check_and_known_error": "This kind missed its lab check for levels, sites and ionisation energies, and passed it for the type of doping. The levels were measured by tunnelling in Mo and W dichalcogenides on substrates, while these sheets are free, and are themselves uncertain by 0.1 to 0.35 eV. With spin–orbit shifts added, HSE06's one-electron levels missed 21 measured depths by 0.30 eV on average (14% of the gap, against a mark of 10%), mostly by being shallower, and ordered 87% of clearly different pairs rightly. Its charge transition levels missed 12 by 0.29 eV (15%), the screened hybrid's by 0.27 (14%), and both ordered only 55% rightly. HSE06 had the measured type of doping in 24 of 26 cases, and the site, shape or spin in 10 of 14, some of them measured on thicker crystals, and two hosts' ionisation energies missed by 3% on average. Before doubtful measurements were set aside those were 25 of 29, 10 of 15 and, for three hosts, 6%. No formation energy was checked against a measurement. In r²SCAN+rVV10, and mostly in Mo and W dichalcogenides, a cell about twice as large moved formation energies and levels by 0.02 eV on average (under 1% of the mean energy or gap), though a shallow carrier's can move by 0.2. In that functional VASP repeated 49 formation energies to 0.02 eV on average (0.7% of their mean size), and 99 levels to under 0.01 eV (0.3% of the gap). In 59 cases from across this kind, a search with three times the starts found an HSE06 state that was over 0.1 eV lower (4% of a typical gap) at 10 of 195 charges, by up to 0.85 eV, though at none in a Mo or W dichalcogenide.", "definitions": "A defect counts as named while its guests stay near their sites and no other atom leaves its own by most of a bond. Other defects of the same atoms, such as swaps, weren't searched in full. Charge transition levels are thermodynamic, between the lowest shapes and spins found at each charge, and include the weakly screened energy of charging a sheet in vacuum. Of the band gaps, only the screened hybrid's and G₀W₀'s have that energy too, so a level just beyond another method's edge (a negative depth) can be inside a free sheet's gap. The screened hybrid's depths can be a few tenths of an eV too large, as its gap is mostly wider than G₀W₀'s and lacks spin–orbit coupling. A substrate or a dielectric would narrow the gap, and make donors and acceptors shallower. A carrier spreads over the cell if its mean weight on the outer half of the atoms is over 60% of that on all. A charge that is only such a carrier isn't counted, and a method that doesn't hold a charge has no value for its levels. A defect that is positive at mid-gap acts as a donor, and one that is negative as an acceptor, while a neutral one may still be a deep trap. There two charges are given where a level lies within 0.1 eV, and a neutral defect's spread carrier counts as given up. The screening length is 2π times the in-plane polarisability. One-electron levels are Kohn–Sham eigenvalues above that method's valence band, aligned by the far atoms with no charge correction. They're among the ten bands on either side of the last filled one, less those that spread over the cell. Without spin or spin–orbit coupling each holds two electrons. HSE06's solid reservoirs have r²SCAN+rVV10's cells, which are scaled to its own minimum unless they hold layers, chains or molecules. In a limit that is rich in one of the host's elements, the monolayer sets the other's, and no further compound is considered. A method in which the monolayer is unstable against its elements has no such limits. Heights count from the bent sheet, and nearest atoms are in Å from the defect's middle, with z along the normal. Moments are Hirshfeld's. A small v is a vacancy.", "notes": ["HSE06 suits metals poorly, so its formation energies that rest on metallic Re are less sure, though the levels don't rest on that. In HSE06, r²SCAN+rVV10 and rev-vdW-DF2 that metal has a cohesion of about 6.8, 8.0 and 8.1 eV an atom.", "Re_Zr(0) is counted, in r²SCAN+rVV10 and the runs that start from it, with a net spin of 3 μB.", "Re_Zr(0) has its Re 0.20 Å from the site in r²SCAN+rVV10, from which rev-vdW-DF2 starts, against HSE06's 0.01.", "Re_Zr(-1) is counted, in r²SCAN+rVV10 and the runs that start from it, with a net spin of 4 μB and another shape. There: One Re lies 0.26 Å inwards from a site of Zr, with 4 N at 1.97 (×3) and 1.99 Å, 3 Cl at 2.99 Å and 9 Zr at 3.20 (×3) and 3.58 (×6) Å.", "Re_Zr(-1) has another spin within 0.05 eV in HSE06, so its spin is undecided.", "Re_Zr(-2) is counted, in r²SCAN+rVV10 and the runs that start from it, with a net spin of 1 μB.", "The charge +3 wasn't tried, and may be stable too.", "In the screened hybrid the charge -2 is stable over less than 0.15 eV, which is within the method's error."], "host_values": {"lattice_constants_Å": {"HSE06": [3.604], "r²SCAN+rVV10": [3.604], "rev-vdW-DF2": [3.609]}, "bonds_in_HSE06_Å": {"Zr–N": [2.13, 2.15], "Zr–Cl": [2.75]}, "band_gap_eV": {"HSE06": 2.89, "screened hybrid": 3.88, "r²SCAN+rVV10": 2.19, "rev-vdW-DF2": 1.91, "r²SCAN+rVV10 with spin–orbit coupling": 2.19, "G₀W₀ from r²SCAN, on HSE06's structure": 3.54}, "valence_band_from_the_vacuum_eV": {"HSE06": -7.43, "screened hybrid": -7.97, "r²SCAN+rVV10": -6.95, "rev-vdW-DF2": -6.88, "r²SCAN+rVV10 with spin–orbit coupling": -6.95}, "static_screening_length_in_r²SCAN+rVV10_Å": 63.2, "carriers_trapped_by_the_perfect_sheet": {"about": "In the same cells and methods, the sheet with no defect was searched for a pair of holes or of electrons that traps itself, from joined atoms and broken bonds, and in HSE06 for a single carrier, from a few distortions. A positive depth means that they are lower trapped than in the band, and a negative one that the state is metastable. No barrier to trapping was calculated, and none of this was checked against a measurement.", "states": [{"carriers": "two holes", "structure_in_HSE06": "Of the host's atoms, these have drawn together: N–N from 2.69 to 1.55 Å.", "transition": "(+2/0)", "above_the_valence_band_eV": {"HSE06": -0.13, "screened hybrid": 0.3, "r²SCAN+rVV10": -0.67}}]}, "formation_energy_eV_per_formula_unit": {"HSE06": -5.98, "r²SCAN+rVV10": -6.49, "rev-vdW-DF2": -5.94}}, "formation_energy_when_neutral_eV": {"caution": "Some of these results are doubtful; see the notes after them.", "from hcp Re and hcp Zr": {"HSE06": 7.19, "r²SCAN+rVV10": 7.22, "rev-vdW-DF2": 6.95}, "notes_on_the_results": {"caution": ["The defect overlaps its images, so this value depends on the cell's size. In r²SCAN+rVV10 it moves by +0.14 eV from Γ to the zone's boundary. In rev-vdW-DF2 a carrier spreads over the cell, unlike in HSE06. At the charge 0, r²SCAN+rVV10 has another shape or spin than HSE06, and rev-vdW-DF2 starts from that."]}}, "charge_with_the_Fermi_level_at_mid_gap": {"HSE06": "+1", "screened hybrid": "+1", "r²SCAN+rVV10": "+1", "rev-vdW-DF2": "+1"}, "charges_stable_within_the_gap": {"HSE06": [2, 1, 0], "screened hybrid": [2, 1, 0, -1, -2]}, "charge_transition_levels": [{"transition": "(+2/+1)", "from_the_vacuum_eV": {"HSE06": -6.65, "screened hybrid": -6.75, "r²SCAN+rVV10": -6.57, "rev-vdW-DF2": -6.51, "r²SCAN+rVV10 with spin–orbit coupling": -6.56}, "above_the_valence_band_eV": {"HSE06": 0.78, "screened hybrid": 1.22, "r²SCAN+rVV10": 0.37, "rev-vdW-DF2": 0.37, "r²SCAN+rVV10 with spin–orbit coupling": 0.38}, "below_the_conduction_band_eV": {"HSE06": 2.11, "screened hybrid": 2.66, "r²SCAN+rVV10": 1.82, "rev-vdW-DF2": 1.54, "r²SCAN+rVV10 with spin–orbit coupling": 1.81}}, {"transition": "(+1/0)", "caution": "Some of these results are doubtful; see the notes after them.", "from_the_vacuum_eV": {"HSE06": -5.12, "screened hybrid": -5.08, "r²SCAN+rVV10": -5.18, "rev-vdW-DF2": -5.36, "r²SCAN+rVV10 with spin–orbit coupling": -5.19}, "above_the_valence_band_eV": {"HSE06": 2.31, "screened hybrid": 2.89, "r²SCAN+rVV10": 1.77, "rev-vdW-DF2": 1.52, "r²SCAN+rVV10 with spin–orbit coupling": 1.75}, "below_the_conduction_band_eV": {"HSE06": 0.58, "screened hybrid": 0.99, "r²SCAN+rVV10": 0.42, "rev-vdW-DF2": 0.39, "r²SCAN+rVV10 with spin–orbit coupling": 0.44}, "notes_on_the_results": {"caution": ["The defect overlaps its images, so this value depends on the cell's size. In r²SCAN+rVV10 it moves by +0.13 eV from Γ to the zone's boundary. In rev-vdW-DF2 a carrier spreads over the cell, unlike in HSE06. At the charge 0, r²SCAN+rVV10 has another shape or spin than HSE06, and rev-vdW-DF2 starts from that."]}}, {"transition": "(0/-1)", "caution": "Some of these results are doubtful; see the notes after them.", "from_the_vacuum_eV": {"HSE06": -4.5, "screened hybrid": -4.5, "r²SCAN+rVV10": -4.64, "rev-vdW-DF2": -4.82, "r²SCAN+rVV10 with spin–orbit coupling": -4.64}, "above_the_valence_band_eV": {"HSE06": 2.93, "screened hybrid": 3.47, "r²SCAN+rVV10": 2.3, "rev-vdW-DF2": 2.06, "r²SCAN+rVV10 with spin–orbit coupling": 2.31}, "below_the_conduction_band_eV": {"HSE06": -0.04, "screened hybrid": 0.41, "r²SCAN+rVV10": -0.11, "rev-vdW-DF2": -0.15, "r²SCAN+rVV10 with spin–orbit coupling": -0.12}, "notes_on_the_results": {"caution": ["The defect overlaps its images, so this value depends on the cell's size. In r²SCAN+rVV10 it moves by +0.15 eV from Γ to the zone's boundary. In rev-vdW-DF2 a carrier spreads over the cell, unlike in HSE06. At the charge 0, r²SCAN+rVV10 has another shape or spin than HSE06, and rev-vdW-DF2 starts from that. At the charge -1, r²SCAN+rVV10 has another shape or spin than HSE06, and rev-vdW-DF2 starts from that."]}}, {"transition": "(-1/-2)", "caution": "Some of these results are doubtful; see the notes after them.", "from_the_vacuum_eV": {"HSE06": -3.99, "screened hybrid": -4.12, "r²SCAN+rVV10": -3.52, "rev-vdW-DF2": -3.81, "r²SCAN+rVV10 with spin–orbit coupling": -3.53}, "above_the_valence_band_eV": {"HSE06": 3.44, "screened hybrid": 3.85, "r²SCAN+rVV10": 3.43, "rev-vdW-DF2": 3.07, "r²SCAN+rVV10 with spin–orbit coupling": 3.42}, "below_the_conduction_band_eV": {"HSE06": -0.55, "screened hybrid": 0.03, "r²SCAN+rVV10": -1.24, "rev-vdW-DF2": -1.16, "r²SCAN+rVV10 with spin–orbit coupling": -1.22}, "notes_on_the_results": {"caution": ["The defect overlaps its images, so this value depends on the cell's size. In r²SCAN+rVV10 it moves by -0.27 eV from Γ to the zone's boundary. At the charge -1, r²SCAN+rVV10 has another shape or spin than HSE06, and rev-vdW-DF2 starts from that. At the charge -2, r²SCAN+rVV10 has another shape or spin than HSE06, and rev-vdW-DF2 starts from that. At the charge -2 the carrier is lower when spread over the cell in r²SCAN+rVV10, where a higher state that holds it is counted."]}}], "agreement_of_the_methods": "HSE06, r²SCAN+rVV10 and rev-vdW-DF2 agree on the sign of the formation energy from the elements, and span 0.27 eV, or 4% of the largest. HSE06, screened hybrid, r²SCAN+rVV10 and rev-vdW-DF2 agree on its charge at mid-gap. From the vacuum, the 4 functionals' (+2/+1) levels span 0.24 eV, or 8% of HSE06's gap. From the vacuum, the 4 functionals' (+1/0) levels span 0.28 eV, or 10% of HSE06's gap. From the vacuum, the 4 functionals' (0/-1) levels span 0.32 eV, or 11% of HSE06's gap. From the vacuum, the 4 functionals' (-1/-2) levels span 0.60 eV, or 21% of HSE06's gap.", "states": [{"charge": 2, "method": "HSE06", "net_spin_μB": 1, "structure": "One Re lies 0.31 Å inwards from a site of Zr, with 4 N at 1.79, 1.92 (×2) and 1.94 Å, 1 Cl at 2.64 Å and 9 Zr at 3.18, 3.21 (×2), 3.57 (×2), 3.63 (×2) and 3.65 (×2) Å. From it, that site's other neighbours are 2 Cl at 3.19 Å.", "largest_moments_μB": ["Re 0.70", "N 0.07", "N 0.06", "N 0.05"], "Bader_charges_e": ["Re +2.25"], "one_electron_levels_in_the_gap_eV": {"HSE06": ["0.51: up, filled, 42% on Re, 38% on N, 11% on Cl, 9% on Zr", "2.44: up, empty, 38% on Re, 34% on N, 19% on Zr, 9% on Cl", "2.71: up, empty, 50% on Zr, 34% on N, 8% on Cl, 7% on Re", "2.65 (×2): down, empty, 32% on N, 31% on Re, 30% on Zr, 7% on Cl", "2.81: down, empty, 40% on Zr, 29% on N, 21% on Re, 9% on Cl"], "r²SCAN+rVV10 with spin–orbit coupling": ["0.68: filled", "1.52: empty", "1.68: empty", "1.85: empty", "2.02: empty"]}, "charge_correction_eV": 3.39, "nearest_atoms": ["Re 0.00 0.00 0.96", "N 1.55 0.89 0.98", "N 0.06 -1.91 0.76", "N -1.62 1.01 0.76", "N 0.00 0.00 -0.98", "Cl -1.53 -0.88 2.92", "Cl -0.03 2.30 3.15", "Cl 1.99 -1.18 3.15", "Zr 1.83 1.06 -1.42", "Zr -1.82 1.10 -1.44", "Zr 0.05 -2.13 -1.44", "Zr -1.76 -3.09 1.26", "Zr -3.56 0.01 1.26", "Zr 3.63 -0.07 1.37", "Zr 1.75 3.18 1.37", "Zr -1.75 3.16 1.30", "Zr 1.87 -3.10 1.30", "N 1.80 3.02 -0.78", "N 3.52 0.05 -0.78", "N -1.73 -3.09 -0.88", "N -3.54 0.05 -0.88", "N -1.77 3.13 -0.87", "N 1.82 -3.10 -0.87", "N -3.53 -2.04 0.82", "N 0.02 4.21 0.83", "N 3.66 -2.09 0.83"]}, {"charge": 1, "method": "HSE06", "net_spin_μB": 2, "structure": "One Re lies 0.13 Å inwards from a site of Zr, with 4 N at 1.96 (×3) and 2.04 Å, 3 Cl at 2.78 Å and 9 Zr at 3.27 (×3) and 3.58 (×6) Å.", "largest_moments_μB": ["Re 1.41", "N 0.06", "N 0.06", "N 0.06", "N 0.05"], "Bader_charges_e": ["Re +2.08"], "one_electron_levels_in_the_gap_eV": {"HSE06": ["0.78 (×2): up, filled, 43% on Re, 34% on N, 12% on Cl, 11% on Zr"], "r²SCAN+rVV10 with spin–orbit coupling": ["0.82: filled", "0.97: filled", "2.02: empty"]}, "charge_correction_eV": 0.86, "nearest_atoms": ["Re 0.00 0.00 1.14", "N 1.67 0.97 0.81", "N 0.00 -1.93 0.81", "N -1.67 0.97 0.81", "N 0.00 0.00 -0.89", "Cl 1.75 -1.01 3.04", "Cl 0.00 2.03 3.04", "Cl -1.76 -1.01 3.04", "Zr 1.81 1.04 -1.38", "Zr 0.00 -2.09 -1.38", "Zr -1.81 1.04 -1.38", "Zr -1.78 3.11 1.28", "Zr 1.80 -3.09 1.28", "Zr 3.58 -0.02 1.28", "Zr 1.77 3.11 1.28", "Zr -1.81 -3.09 1.28", "Zr -3.58 -0.02 1.28", "N -1.80 3.09 -0.86", "N 1.78 -3.10 -0.86", "N 3.58 0.01 -0.86", "N 1.80 3.09 -0.86", "N -1.78 -3.10 -0.86", "N -3.58 0.01 -0.86", "N 3.59 -2.08 0.83", "N 0.00 4.15 0.83", "N -3.60 -2.08 0.83"]}, {"charge": 0, "method": "HSE06", "net_spin_μB": 1, "structure": "One Re lies on a site of Zr, with 4 N at 2.07 (×3) and 2.11 Å, 3 Cl at 2.58 and 2.63 (×2) Å and 9 Zr at 3.32 (×3), 3.57 (×4) and 3.59 (×2) Å.", "largest_moments_μB": ["Re 0.77"], "Bader_charges_e": ["Re +1.82"], "one_electron_levels_in_the_gap_eV": {"HSE06": ["1.02: up, filled, 48% on Re, 31% on N, 11% on Zr, 9% on Cl", "1.55: up, filled, 53% on Re, 27% on N, 12% on Zr, 8% on Cl", "1.93: down, filled, 52% on Re, 27% on N, 15% on Zr, 7% on Cl"], "r²SCAN+rVV10 with spin–orbit coupling": ["0.93: filled", "1.13: filled", "1.98: filled"]}, "nearest_atoms": ["Re 0.00 0.00 1.27", "N -0.02 -2.01 0.82", "N -1.75 0.99 0.82", "N 1.75 1.01 0.84", "N -0.01 0.00 -0.84", "Cl -1.66 -0.96 3.00", "Cl 0.00 1.97 3.02", "Cl 1.72 -0.99 3.02", "Zr 1.79 1.03 -1.31", "Zr 0.00 -2.07 -1.32", "Zr -1.80 1.04 -1.32", "Zr 1.78 -3.09 1.27", "Zr -1.79 3.09 1.27", "Zr 3.57 -0.01 1.28", "Zr 1.78 3.10 1.28", "Zr -3.59 0.00 1.27", "Zr -1.80 -3.10 1.27", "N -3.60 -2.08 0.85", "N 3.59 0.00 -0.86", "N 1.79 3.11 -0.86", "N 3.60 -2.09 0.84", "N -0.01 4.16 0.84", "N 1.80 -3.12 -0.87", "N -1.80 3.12 -0.87", "N -1.80 -3.12 -0.87", "N -3.60 0.00 -0.87"], "next_states_found": [{"higher_by_eV": {"HSE06": 0.05}, "net_spin_μB": 3, "structure": "One Re lies 0.18 Å inwards and 0.10 Å sideways from a site of Zr, with 4 N at 2.00 (×2) and 2.03 (×2) Å, 2 Cl at 2.73 Å and 9 Zr at 3.21, 3.24 (×2), 3.52 (×2), 3.55 (×2) and 3.67 (×2) Å. From it, that site's other neighbours are 1 Cl at 3.19 Å."}, {"higher_by_eV": {"HSE06": 0.06}, "net_spin_μB": 3, "structure": "One Re lies 0.21 Å inwards from a site of Zr, with 4 N at 1.99 (×3) and 2.00 Å, 3 Cl at 2.76, 2.99 and 3.01 Å and 9 Zr at 3.21 (×3), 3.55 (×2), 3.58 (×2) and 3.60 (×2) Å."}]}, {"charge": -1, "method": "HSE06", "net_spin_μB": 0, "structure": "One Re lies on a site of Zr, with 4 N at 2.14 Å, 3 Cl at 2.59 Å and 9 Zr at 3.28 (×3) and 3.58 (×6) Å.", "Bader_charges_e": ["Re +1.56"], "one_electron_levels_in_the_gap_eV": {"HSE06": ["1.99 (×2): filled, 52% on Re, 26% on N, 15% on Zr, 7% on Cl"], "r²SCAN+rVV10 with spin–orbit coupling": ["0.98: filled", "1.20: filled", "1.92: filled", "2.01: filled"]}, "charge_correction_eV": 0.85, "nearest_atoms": ["Re 0.00 0.00 1.27", "N 1.82 1.05 0.84", "N 0.00 -2.10 0.84", "N -1.82 1.05 0.83", "N 0.00 0.00 -0.88", "Cl 0.00 1.94 2.99", "Cl 1.68 -0.97 2.99", "Cl -1.68 -0.97 2.99", "Zr 1.79 1.03 -1.28", "Zr 0.00 -2.07 -1.28", "Zr -1.79 1.04 -1.28", "Zr 1.79 -3.10 1.27", "Zr 3.58 0.00 1.27", "Zr -3.58 0.00 1.27", "Zr -1.79 3.10 1.27", "Zr 1.79 3.10 1.27", "Zr -1.79 -3.10 1.27", "N 0.00 4.18 0.85", "N 3.62 -2.09 0.85", "N -3.62 -2.09 0.85", "N 1.82 -3.12 -0.87", "N 3.62 -0.02 -0.87", "N -1.79 3.14 -0.87", "N 1.79 3.14 -0.87", "N -1.82 -3.12 -0.87", "N -3.62 -0.02 -0.87"], "next_states_found": [{"higher_by_eV": {"HSE06": 0.02}, "net_spin_μB": 4, "structure": "One Re lies 0.29 Å inwards from a site of Zr, with 4 N at 1.96 and 2.04 (×3) Å and 9 Zr at 3.15 (×3) and 3.57 (×6) Å. From it, that site's other neighbours are 3 Cl at 3.06 Å."}, {"higher_by_eV": {"HSE06": 0.09}, "net_spin_μB": 2, "structure": "One Re lies 0.25 Å inwards from a site of Zr, with 4 N at 1.97 (×3) and 1.99 Å, 3 Cl at 2.93, 2.95 and 3.00 Å and 9 Zr at 3.18 (×2), 3.21, 3.56 (×2) and 3.58 (×4) Å."}]}, {"charge": -2, "method": "HSE06", "net_spin_μB": 3, "structure": "One Re lies 0.27 Å inwards and 0.65 Å sideways from a site of Zr, with 3 N at 1.99 and 2.03 (×2) Å, 1 Cl at 2.50 Å and 7 Zr at 2.99 (×2), 3.04 (×2), 3.54 and 3.71 (×2) Å. From it, that site's other neighbours are 1 N at 2.88 Å and 2 Cl at 3.42 Å.", "largest_moments_μB": ["Re 2.21", "N 0.10", "N 0.10", "N 0.10", "Cl 0.06", "Zr 0.05", "Zr 0.05"], "Bader_charges_e": ["Re +1.21"], "one_electron_levels_in_the_gap_eV": {"HSE06": ["0.92: up, filled, 52% on Re, 28% on N, 10% on Cl, 10% on Zr", "0.96: up, filled, 46% on Re, 28% on N, 15% on Zr, 10% on Cl", "1.56: up, filled, 53% on Re, 28% on N, 13% on Zr, 6% on Cl", "1.60: up, filled, 44% on Re, 34% on N, 14% on Zr, 7% on Cl", "1.63: down, filled, 38% on Re, 30% on N, 25% on Zr, 6% on Cl"], "r²SCAN+rVV10 with spin–orbit coupling": ["0.85: filled", "0.95: filled", "1.42: filled", "1.58: filled", "1.83: filled"]}, "charge_correction_eV": 3.51, "nearest_atoms": ["Re 0.00 0.00 1.04", "N -0.54 0.31 -0.85", "N 1.35 1.50 0.85", "N -0.62 -1.92 0.85", "N -2.49 1.44 0.87", "Cl 1.19 -0.69 3.13", "Cl -2.55 -0.84 3.16", "Cl -0.54 2.63 3.16", "Zr 1.27 1.38 -1.29", "Zr -0.55 -1.79 -1.29", "Zr 1.26 -2.76 1.28", "Zr 3.02 0.29 1.28", "Zr -2.38 1.37 -1.19", "Zr -2.34 3.42 1.34", "Zr -4.13 0.32 1.34", "N 3.12 -1.80 0.85", "Zr 1.22 3.49 1.33", "Zr -2.41 -2.81 1.33", "N 1.27 -2.83 -0.88", "N 3.09 0.32 -0.88", "N 1.24 3.49 -0.87", "N -2.40 -2.82 -0.87", "N -2.34 3.48 -0.84", "N -4.18 0.28 -0.84", "Zr 3.05 -1.76 -1.29", "N -0.56 4.55 0.85", "N -4.22 -1.80 0.85"], "next_states_found": [{"higher_by_eV": {"HSE06": 0.21}, "net_spin_μB": 1, "structure": "One Re lies 0.29 Å inwards from a site of Zr, with 4 N at 1.97 (×3) and 1.99 Å, 2 Cl at 2.97 and 3.00 Å and 9 Zr at 3.15 (×2), 3.17 and 3.57 (×6) Å. From it, that site's other neighbours are 1 Cl at 3.08 Å."}]}], "lowest_neutral_shapes_of_the_search": [{"method": "r²SCAN+rVV10, roughly, in the small cell", "above_the_lowest_eV": 0.0, "net_spin_μB": 1, "structure": "One Re lies 0.05 Å inwards from a site of Zr, with 4 N at 2.04 (×3) and 2.10 Å, 3 Cl at 2.67 Å and 9 Zr at 3.29 (×2), 3.33, 3.55 (×2) and 3.59 (×4) Å."}, {"method": "r²SCAN+rVV10, roughly, in the small cell", "above_the_lowest_eV": 0.01, "net_spin_μB": 3, "structure": "One Re lies 0.20 Å inwards and 0.05 Å sideways from a site of Zr, with 4 N at 2.00 (×3) and 2.01 Å, 2 Cl at 2.81 Å and 9 Zr at 3.23 (×3), 3.55 (×2), 3.57 (×2) and 3.62 (×2) Å. From it, that site's other neighbours are 1 Cl at 3.09 Å."}, {"method": "r²SCAN+rVV10, roughly, in the small cell", "above_the_lowest_eV": 0.17, "net_spin_μB": 3, "structure": "One Re lies 0.36 Å outwards from a site of Zr, with 3 N at 2.04 Å, 3 Cl at 2.56 Å and 9 Zr at 3.57 (×6) and 3.65 (×3) Å. From it, that site's other neighbours are 1 N at 2.82 Å."}, {"method": "r²SCAN+rVV10, roughly, in the small cell", "above_the_lowest_eV": 0.79, "net_spin_μB": 1, "structure": "One Re lies 0.33 Å inwards and 0.52 Å sideways from a site of Zr, with 3 N at 1.87 (×2) and 1.92 Å, 1 Cl at 2.63 Å and 7 Zr at 3.04 (×2), 3.19 (×2), 3.48 and 3.67 (×2) Å. From it, that site's other neighbours are 1 N at 2.75 Å and 2 Cl at 3.29 Å."}], "run_times": ["r²SCAN+rVV10 single point in our DFT code (72 atoms): 18 s on 4 vCPUs (AMD EPYC).", "r²SCAN+rVV10 rough relaxations of the search, up to eight in turn, in our DFT code, 17 runs (72 atoms): 84 to 3,932 s each on 4 vCPUs (AMD EPYC, Intel Xeon).", "relaxations with a learned potential, and not DFT (72 atoms): 14 s on one shared H100.", "relaxations with the learned potential PET-MAD, and not DFT (72 atoms): 242 s on 16 vCPUs (AMD EPYC).", "r²SCAN+rVV10 single point in our DFT code, 7 runs (162 atoms): 46 to 214 s each on 16 vCPUs (AMD EPYC, AMD EPYC 9755, Intel Xeon).", "r²SCAN+rVV10 relaxation in our DFT code, 13 runs (162 atoms): 101 to 861 s each on 16 vCPUs (AMD EPYC, AMD EPYC 9755, Intel Xeon).", "HSE06 single point in our DFT code (162 atoms): 19 s on one H200.", "HSE06 relaxation in our DFT code, 15 runs (162 atoms): 18 to 90 s each on one H100.", "HSE06 search for a lower electronic state in our DFT code, 7 runs (162 atoms): 42 to 120 s each on one H100.", "r²SCAN+rVV10 search for a lower electronic state in our DFT code, 6 runs (162 atoms): 306 to 853 s each on 16 vCPUs (AMD EPYC, Intel Xeon).", "screened hybrid single point in our DFT code (162 atoms): 34 s on one H200.", "screened hybrid single point with a search for a lower electronic state in our DFT code, 5 runs (162 atoms): 71 to 286 s each on one H100.", "rev-vdW-DF2 single point in our DFT code (162 atoms): 36 s on 16 vCPUs (AMD EPYC).", "rev-vdW-DF2 relaxation with a search for a lower electronic state in our DFT code, 5 runs (162 atoms): 207 to 596 s each on 16 vCPUs (AMD EPYC, AMD EPYC 9755, Intel Xeon).", "r²SCAN+rVV10 spin–orbit single point in our DFT code (162 atoms): 17 s on one H200.", "r²SCAN+rVV10 spin–orbit single point with a search for a lower electronic state in our DFT code, 5 runs (162 atoms): 49 to 53 s each on one H100."]}